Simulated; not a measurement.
{"formula": "CuCoGaO4", "space_group": "Imma", "property": "phonon spectrum", "method": {"name": "harmonic phonons by finite displacements in r²SCAN+U", "program": "The DFT code for the forces and phonopy 4.13 for the dynamical matrices, with our own scripts for the force constants, their interpolation and the sums", "known_error": "In our tests of r²SCAN on magnetic insulators, mostly with a U, the highest optical frequency at Γ, without any longitudinal shift, was typically 1% from the measured one and at worst 35% (17 crystals), and the entropy, which lacks the spins' part, up to 22% too low (4). Those tests had phonopy's usual interpolation, and not this one, which hasn't been tested against measurement. It's least sure for the softest sound waves, which it can make too stiff or too soft, and so for the displacements, above all in layers, chains or molecules."}, "notes": ["The force constants are from frozen waves at 5 distinct wavevectors, on a superlattice that is at least 11 Å across.", "The sums over the modes are given whether or not the crystal survives to each temperature, and leave out anharmonicity, thermal expansion and the spins' part.", "An instability between the calculated wavevectors could be missed, as could a weak one to a uniform strain.", "The Debye temperature is that of a Debye spectrum with the same mean frequency, and can lie far from the usual one, which rests on the sound waves.", "Wavevectors q are in the reciprocal axes of the conventional cell.", "The remaining notes are on the crystal's structure and ground state.", "r²SCAN binds monovalent Cu in oxides too weakly against divalent Cu and the metal, by about 0.1 eV for each Cu atom in our test against measurement. So it makes Cu₂O unstable against CuO and Cu, though the real one is stable.", "r²SCAN+U can choose the wrong magnetic order, or give one to a crystal that really has none."], "caution": "Some of these results are doubtful; see the notes after them.", "structure": {"cell": {"a": 5.872, "b": 5.873, "c": 8.314}, "sites": [["Cu", "4c", 0.25, 0.25, 0.25], ["Co", "4e", 0, 0.25, 0.6246], ["Ga", "4a", 0, 0, 0], ["O", "8h", 0, 0.0199, 0.2381], ["O", "8i", 0.2257, 0.25, 0.0102]], "relaxed_in": "r²SCAN+U (U = 2.3 eV on Co)", "starting_structure": "a calculated one from the Alexandria database"}, "values": {"has_imaginary_modes": false, "highest_frequency_cm-1": 671, "optical_frequencies_at_gamma_cm-1": [144, 152, 160, 174, 182, 190, 194, 194, 196, 233, 238, 314, 325, 331, 332, 335, 350, 353, 370, 372, 405, 411, 423, 424, 427, 441, 452, 462, 465, 515, 525, 545, 550, 563, 564, 567, 595, 664, 669], "frequencies_at_zone_boundary_cm-1": {"q = (1/2, 0, 1/2)": [90, 93, 133, 138, 142, 170, 180, 190, 195, 215, 218, 228, 253, 254, 267, 294, 298, 349, 352, 363, 381, 388, 403, 404, 405, 406, 411, 421, 473, 481, 484, 490, 507, 511, 541, 554, 559, 568, 582, 585, 651, 670], "q = (0, 1/2, 1/2)": [92, 96, 123, 129, 152, 178, 182, 190, 210, 214, 234, 234, 247, 249, 259, 301, 301, 337, 345, 355, 368, 390, 403, 406, 426, 428, 438, 444, 447, 461, 468, 485, 486, 531, 534, 548, 557, 567, 573, 586, 664, 665], "q = (0, 0, 1)": [117, 122, 136, 137, 174, 181, 189, 190, 204, 219, 222, 234, 237, 254, 269, 278, 313, 318, 335, 355, 379, 396, 397, 413, 413, 435, 435, 451, 455, 468, 474, 502, 508, 526, 529, 535, 541, 556, 573, 576, 657, 668], "q = (1/2, 1/2, 0)": [128, 128, 133, 133, 185, 185, 190, 190, 200, 200, 229, 229, 240, 240, 274, 274, 309, 309, 358, 358, 385, 385, 408, 408, 421, 421, 453, 453, 476, 476, 490, 490, 502, 502, 541, 541, 556, 556, 574, 574, 660, 660]}, "dispersion_cm-1": {"(ζ, 0, 0)": {"ζ = 0": [0, 0, 0, 144, 152, 160, 174, 182, 190, 193, 194, 196, 233, 238, 314, 325, 331, 332, 335, 350, 353, 370, 372, 405, 411, 423, 424, 427, 441, 452, 462, 465, 515, 525, 545, 550, 563, 564, 567, 595, 664, 669], "ζ = 1/2*": [79, 113, 148, 148, 152, 167, 179, 179, 186, 198, 210, 237, 238, 263, 285, 289, 298, 348, 352, 364, 377, 381, 388, 401, 406, 422, 423, 435, 463, 482, 486, 487, 501, 522, 548, 552, 556, 558, 579, 583, 652, 668], "ζ = 1": [117, 122, 136, 137, 174, 181, 189, 190, 204, 219, 222, 234, 237, 254, 269, 278, 313, 318, 335, 355, 379, 396, 397, 413, 413, 435, 435, 451, 455, 468, 474, 502, 508, 526, 529, 535, 541, 556, 573, 576, 657, 668]}, "(0, ζ, 0)": {"ζ = 0": [0, 0, 0, 144, 152, 160, 174, 182, 190, 193, 194, 196, 233, 238, 314, 325, 331, 332, 335, 350, 353, 370, 372, 405, 411, 423, 424, 427, 441, 452, 462, 465, 515, 525, 545, 550, 563, 564, 567, 595, 664, 669], "ζ = 1/2*": [81, 114, 133, 147, 159, 177, 178, 196, 199, 204, 205, 227, 233, 268, 292, 293, 297, 338, 340, 359, 368, 378, 396, 413, 421, 425, 446, 451, 457, 467, 477, 484, 488, 516, 534, 543, 558, 561, 573, 586, 663, 666], "ζ = 1": [117, 122, 136, 137, 174, 181, 189, 190, 204, 219, 222, 234, 237, 254, 269, 278, 313, 318, 335, 355, 379, 396, 397, 413, 413, 435, 435, 451, 455, 468, 474, 502, 508, 526, 529, 535, 541, 556, 573, 576, 657, 668]}, "(0, 0, ζ)": {"ζ = 0": [0, 0, 0, 144, 152, 160, 174, 182, 190, 193, 194, 196, 233, 238, 314, 325, 331, 332, 335, 350, 353, 370, 372, 405, 411, 423, 424, 427, 441, 452, 462, 465, 515, 525, 545, 550, 563, 564, 567, 595, 664, 669], "ζ = 1/2*": [78, 79, 130, 140, 152, 166, 177, 180, 190, 194, 208, 213, 231, 262, 298, 313, 313, 335, 352, 355, 356, 371, 395, 411, 411, 421, 432, 436, 439, 459, 482, 486, 503, 515, 532, 552, 562, 562, 572, 588, 659, 670], "ζ = 1": [117, 122, 136, 137, 174, 181, 189, 190, 204, 219, 222, 234, 237, 254, 269, 278, 313, 318, 335, 355, 379, 396, 397, 413, 413, 435, 435, 451, 455, 468, 474, 502, 508, 526, 529, 535, 541, 556, 573, 576, 657, 668]}}, "density_of_states": {"bin_width_cm-1": 40, "percent_of_modes": [0, 1, 3, 7, 12, 6, 6, 5, 6, 8, 10, 8, 8, 8, 7, 0, 5]}, "mean_frequency_cm-1": 364, "mean_frequency_by_element_cm-1": {"Cu": 261, "Co": 219, "Ga": 235, "O": 459}, "debye_temperature_of_the_mean_frequency_K": 699, "widest_gap_cm-1": 55, "branch_groups": [{"branches": 40, "range_cm-1": [0, 596], "kinetic_energy_percent": {"O": 55, "Cu": 15, "Ga": 15, "Co": 15}}, {"branches": 2, "range_cm-1": [651, 671], "kinetic_energy_percent": {"O": 97}}], "zero_point_energy_meV_per_atom": 67.8, "vibrational_free_energy_meV_per_atom": {"50 K": 68, "100 K": 67, "200 K": 60, "298 K": 46, "600 K": -34, "1000 K": -194}, "vibrational_entropy_J_per_K_mol_atoms": {"50 K": 0.6, "100 K": 3.2, "200 K": 10.4, "298 K": 17.2, "600 K": 32.2, "1000 K": 44.3}, "isochoric_heat_capacity_J_per_K_mol_atoms": {"50 K": 1.7, "100 K": 6.4, "200 K": 14.7, "298 K": 19.0, "600 K": 23.2, "1000 K": 24.3}, "isochoric_specific_heat_at_298_K_J_per_g_K": 0.52, "mean_on_site_force_constant_N_per_m": {"Cu": 299, "Co": 201, "Ga": 271, "O": 212}, "rms_displacement_along_one_axis_at_298_K_Å": {"Cu": 0.059, "Co": 0.067, "Ga": 0.062, "O": 0.069}, "rms_displacement_along_one_axis_at_0_K_Å": {"Cu": 0.035, "Co": 0.039, "Ga": 0.036, "O": 0.051}, "rms_displacement_by_axis_at_298_K_Å": {"Cu": {"a": 0.058, "b": 0.061, "c": 0.059}, "Co": {"a": 0.067, "b": 0.069, "c": 0.065}, "Ga": {"a": 0.066, "b": 0.058, "c": 0.063}, "O": {"a": 0.07, "b": 0.069, "c": 0.069}}}, "ground_state": {"method": "r²SCAN+U", "program": "dft", "energy_above_hull_meV_per_atom": 27, "magnetic_order": "antiferromagnetic"}, "notes_on_the_results": {"notes": ["For the interpolation, each force constant is shared among its pair's periodic images, with weights that fall as the seventh power of their distance, and the shares are then adjusted to meet Born and Huang's conditions of rotational invariance and zero stress. That leaves the modes at the superlattice's own wavevectors as they were calculated.", "No Born charges could be had, so the LO–TO splitting is left out near Γ, and the top of each band of modes may be too low. So may the highest frequency, and any gap between the bands may be too wide or not be real.", "The zone's boundary is listed only where a wave doubles the cell. The softest mode there has 47% of its kinetic energy on Ga, 23% on O, 17% on Co and 14% on Cu, and moves the atoms mostly along b. Ga moves furthest.", "The forces are those of its calculated antiferromagnetic order at 0 K.", "The dispersion's lines are in the reciprocal axes of the conventional cell, and run from Γ up to the wave that doubles the primitive cell. A point with * is interpolated, which is least sure for the lowest branches, and can make a real mode imaginary, or an imaginary one real. Without the LO–TO splitting, its longitudinal modes may be too low at ζ = 0, and any interpolated point is less sure.", "The remaining notes are on the crystal's structure and ground state.", "One compound that might be among its lowest competing phases, Cu₅Co₁₉O₃₂ (structure by analogy, space group R3m, with 56 atoms in its primitive cell), went uncalculated, so the energy above the hull may be too low.", "The crystal has moments on Cu, which has no U, and in our tests on such compounds the gap in r²SCAN+U was typically a third of HSE06's."]}, "run_times": {"this_property": ["r²SCAN+U single point, 65 runs (spin-polarised): from 42 s (28 atoms, 192 k-points) to 8.3 min (56 atoms, 96 k-points) on 16 vCPUs, summing to 3.6 h.", "PBEsol+U single point, 6 runs (28 atoms, 36 k-points, spin-polarised): 25 to 35 s each on 4 vCPUs (Intel Xeon), summing to 3.0 min.", "PBEsol+U single point (28 atoms, 288 k-points, spin-polarised): 58 s on 16 vCPUs (Intel Xeon).", "PBEsol+U search for the lowest filling of the orbitals (28 atoms, 8 k-points, spin-polarised, light settings): 3.5 min on 4 vCPUs (Intel Xeon).", "PBEsol+U relaxation, 2 runs (28 atoms, spin-polarised): 43 s (72 k-points, 13 steps) and 46 s (150 k-points, 2 steps) on 16 vCPUs (Intel Xeon).", "PBEsol+U single point with band energies, 2 runs (28 atoms, 288 k-points, spin-polarised): 44 s (bands at 14 k-points) and 1.8 min (bands at 171 k-points) on 16 vCPUs (Intel Xeon).", "phonopy, phonon spectrum and thermal properties from given force constants (14 atoms): 3 s on 4 vCPUs (Intel Xeon).", "phonopy, phonon spectrum and thermal properties from given force constants (14 atoms): 11 s on 1 vCPU (Intel Xeon).", "phonopy, phonon density of states from given force constants (14 atoms): 5 s on 1 vCPU (Intel Xeon).", "phonopy, phonon dispersion from given force constants (14 atoms): 1 s on 1 vCPU (Intel Xeon).", "Together these used 59 vCPU-hours."]}}